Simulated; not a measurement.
{"formula": "CuAgSb", "space_group": "I4/mmm", "property": "Mössbauer parameters", "of": {"nucleus": "121Sb"}, "method": {"name": "r²SCAN", "program": "dft", "known_error": "In our tests its isomer shifts missed 16 measured ones by 0.5 mm/s on average, and its quadrupole couplings missed 83 measured ones of various elements, three of them Sb's, by 10% in the median."}, "notes": ["The parameters are for atoms at rest. Velocities are for the γ ray of 37.13 keV. The coupling is eQVzz, for the ground level's tabulated quadrupole moment Q of −543 mb (Stone, IAEA, INDC(NDS)-0833, 2021).", "The isomer shift is against InSb, from the density at the nucleus by a straight line that is fitted to the measured shifts of 16 sites. In our tests that line put InSb itself at +0.47 mm/s, and not at zero. How well it ranks similar crystals hasn't been tested.", "Spin–orbit coupling is left out, which can move the gradients at and beside Sb. In our tests it moved some heavy elements' by next to nothing, and Bi's in Bi₂Se₃ by over half."], "structure": {"cell": {"a": 4.236, "c": 12.622}, "sites": [["Cu", "4c", 0, 0.5, 0], ["Ag", "4e", 0, 0, 0.1336], ["Sb", "4e", 0, 0, 0.3616]], "relaxed_in": "r²SCAN", "starting_structure": "a calculated one from the Alexandria database"}, "values": {"sites": {"Sb": {"isomer_shift_mm_per_s": -0.93, "quadrupole_coupling_mm_per_s": 1.72, "Vzz_1e21_V_per_m2": -3.91, "asymmetry": 0, "Vzz_axis": "along c (towards a neighbouring Ag)"}}}, "ground_state": {"method": "r²SCAN", "program": "dft", "energy_above_hull_meV_per_atom": 74, "magnetic_order": "none"}, "notes_on_the_results": {"notes": ["By Löwdin's projections, Sb's valence shell holds 1.80 s and 3.80 p electrons, of which the p orbital along the axis of Vzz holds 1.27 electrons, and the two across it 1.26 each on average. These counts move charge from anions to cations, so they compare only between sites with like neighbours, and to about 0.03 electron. In our tests an imbalance of under 0.2 electron followed the gradient poorly. In a few test crystals an s electron was worth about −19 mm/s of shift, and a p electron +1."]}, "run_times": {"this_property": ["r²SCAN single point with electric field gradients (6 atoms, 4,000 k-points): 17 s on 16 vCPUs (Intel Xeon).", "r²SCAN single point with electric field gradients (6 atoms, 1,728 k-points): 18 s on 4 vCPUs (Intel Xeon).", "r²SCAN single point (6 atoms, 800 k-points): 26 s on 4 vCPUs (Intel Xeon).", "Together these used 7.5 vCPU-minutes."]}}